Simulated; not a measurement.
{"material": "amorphous Sb₃₃Ge₅Te₆₂", "nominal_atomic_percent": {"Ge": 5.0, "Sb": 33.0, "Te": 62.0}, "how_its_cells_were_made": "A learned potential (a NEP) cooled 6 melts of about 100 atoms (starting temperature 1200 K) at 2.1 K/ps, under 0.3 GPa, and another, PET-MAD, annealed them. VASP, in r²SCAN+rVV10 without spin, then relaxed each glass's atoms and volume at 0 K. The melts were cooled under a load, which was chosen to bring six trial glasses near their measured densities. So fast a quench leaves more disorder than a real glass has, and the composition may really crystallise or unmix.", "cells": 6, "density": {"method": "The volume that VASP's r²SCAN+rVV10 gave after the learned potential's quench.", "known_error": "It was about 4% under the measured density in 32 chalcogenide glasses and films.", "g_per_cm3": 5.8}, "thermal_conductivity": {"method": "Calculated by the harmonic theory of Allen and Feldman, in r²SCAN+rVV10 without spin, by our plane-wave PAW DFT code. That relaxed each cell's atoms again at its volume, to 0.003 eV/Å, and found its force constants by perturbation theory, at 300 eV and Γ. They were interpolated to 4×4×4 wavevectors, with the long-ranged forces of the Born charges. Those forces are left out in cells 2, 3 and 6, and the levels there are smeared by 0.05 eV. A mode's diffusivity sums its couplings to the others by the heat flux, and we gave that sum's delta function a Gaussian's standard deviation of 0.26 to 0.27 meV, which is four spacings of the lower half of the modes. The modes have Bose–Einstein statistics, and the structure is frozen at every temperature. Anharmonicity, the long free paths of sound waves, any electrons' heat and a film's interfaces are left out.", "known_error": "It usually reads low, and it failed its check on changes. For about 35 chalcogenide glasses and films at room temperature, it gave a median of about 0.75 of the measured value, and 0.6 to 1.15 for eight in ten. Most bulk selenides read about 0.7, as did Ge₂Sb₂Te₅, the best-measured film, while one laboratory's films and two Te-rich glasses mostly read high. It followed the changes among bulk Ge–Ga–Se glasses, but among like tellurides it did worse than assuming none. Other temperatures are unchecked, and many such glasses soften or crystallise below 600 K.", "numerical_tests": "In tests on about ten chalcogenide cells, another k-point moved the value at 300 K by up to 4%, and the recommended 500 eV by about 1% at most. Leaving out the Born charges' forces lowered it by 2 to 6%. VASP's force constants, with our own sum, gave 7% more in one cell. Twice the atoms moved GeSe₂'s by −1 ± 3%.", "cautions": ["Some of these results are doubtful; see the notes after them."], "at_300_k_w_per_m_k": 0.16, "its_standard_error_over_the_cells": 0.003, "by_cell_at_300_k_w_per_m_k": {"1": 0.158, "2": 0.175, "3": 0.157, "4": 0.158, "5": 0.159, "6": 0.15}, "thermal_diffusivity_at_300_k_mm2_per_s": 0.139, "by_temperature_w_per_m_k": {"100 K": 0.149, "150 K": 0.155, "200 K": 0.158, "250 K": 0.159, "300 K": 0.16, "400 K": 0.16, "500 K": 0.161, "600 K": 0.161}, "notes_on_the_results": {"cautions": ["In cells 1, 2 and 4, some interpolated modes away from Γ are imaginary, and are left out.", "In cell 1, halving or doubling the Gaussian changes the value at 300 K by 13%.", "In cell 1, halving or doubling the Gaussian changes the value at 100 K by 15%.", "Cell 3: Its response to a field was very uneven, or off by over 10% by the program's estimate, so it was run again without the field.", "Cell 6: Its response to a field was very uneven, or off by over 10% by the program's estimate, so it was run again without the field."]}}, "minimum_thermal_conductivity": {"method": "Cahill and Pohl's formula, for comparison, with the speeds of sound from Voigt's averages of VASP's r²SCAN+rVV10 elastic constants. For those a learned potential proposed how the ions follow a strain.", "known_error": "It reads high. For about 35 chalcogenides, the value at 300 K was a median 1.3 times the measured one, and 1.1 to 2.1 for eight in ten. Such cells' Young's moduli average about 14% under the measured ones, so the speeds are probably a little low.", "longitudinal_and_transverse_speeds_km_per_s": [2.23, 1.2], "at_300_k_w_per_m_k": 0.24, "at_high_temperature_w_per_m_k": 0.24}, "thermodynamics": {"method": "Our harmonic sums over the same r²SCAN+rVV10 modes of our DFT code, at constant volume.", "known_error": "They weren't checked against measurements. They leave out anharmonicity, expansion, the glass transition and the configurational entropy.", "heat_capacity_j_per_g_k": {"100 K": 0.171, "150 K": 0.187, "200 K": 0.194, "250 K": 0.197, "300 K": 0.199, "400 K": 0.2, "500 K": 0.201, "600 K": 0.202}, "vibrational_entropy_at_300_k_j_per_k_and_mole_of_atoms": 50.3, "zero_point_energy_mev_per_atom": 17.1}, "vibrations": {"method": "Our sums over the same harmonic r²SCAN+rVV10 modes and Allen–Feldman diffusivities of our DFT code, with the cells pooled. A participation ratio is 1 where all atoms share a mode's energy equally.", "known_error": "They weren't checked against measurements. In four cells of various glasses, VASP's wavenumbers agreed within about 5 cm⁻¹ (root mean square). So small a cell describes the lowest band poorly, and overstates a localised mode's participation ratio.", "columns": ["per cent of the modes", "their mean diffusivity in mm²/s", "per cent of the conductivity at 300 K", "their mean participation ratio at Γ", "per cent of the infrared intensity at Γ, by the Born charges of cells 1, 4 and 5"], "by_wavenumber_per_cm": {"0 to 20": [3.7, 0.534, 14.4, 0.46, 1.3], "20 to 40": [13.2, 0.27, 26.2, 0.5, 6.5], "40 to 60": [17.2, 0.186, 23.4, 0.5, 9.5], "60 to 80": [15.8, 0.136, 15.6, 0.44, 15.0], "80 to 100": [10.0, 0.083, 6.0, 0.3, 13.9], "100 to 120": [7.3, 0.062, 3.3, 0.2, 15.7], "120 to 140": [9.3, 0.065, 4.3, 0.26, 18.7], "140 to 160": [12.2, 0.057, 4.9, 0.27, 12.3], "160 to 180": [8.8, 0.031, 1.9, 0.17, 4.6], "180 to 200": [1.0, 0.001, 0.0, 0.03, 0.8], "200 to 220": [0.9, 0.001, 0.0, 0.02, 0.6], "220 to 240": [0.7, 0.001, 0.0, 0.02, 1.0]}}, "dielectric_response": {"method": "Perturbation theory in r²SCAN+rVV10 by our DFT code, on one shifted k-point, with the ions' part from the harmonic modes at Γ. One soft mode can dominate that part in a cell, so these are medians over cells 1, 4 and 5.", "known_error": "These weren't checked against measurements, and defect levels in a quenched cell's gap can inflate them. In 99 chalcogenide cells the electronic constant was a median 6% above that of a method in VASP, and the static one 9%. In cells 1, 4 and 5, the program warned that the k-points may be too few for this response.", "electronic_dielectric_constant": 19.8, "static_dielectric_constant": 52.8, "mean_born_charges_e": {"Ge": 2.46, "Sb": 3.49, "Te": -2.02}}, "notes_on_the_results": {"remarks": ["6 of the 6 melts showed Bragg peaks at first, and ended amorphous only when cooled again, faster."]}, "run_times": ["r²SCAN+rVV10 relaxation, perturbation theory with a field and Allen–Feldman sums in our DFT code, 5 runs (98 to 102 atoms): 2,784 to 3,589 s each on 16 vCPUs (AMD EPYC).", "r²SCAN+rVV10 relaxation, perturbation theory and Allen–Feldman sums in our DFT code, 3 runs (98 to 102 atoms): 2,947 to 3,666 s each on 16 vCPUs (AMD EPYC)."]}